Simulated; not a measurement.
{"formula": "Be3Mn4Si3O12Te", "space_group": "P-43n", "property": "band gap and magnetic moments under pressure", "method": {"name": "r²SCAN+U (U = 1.7 eV on Mn), from cells of slightly less and more volume with the shape and atoms relaxed, at 0 K", "program": "dft", "known_error": "In our tests of r²SCAN on nine mostly stiff crystals without moments, the gap's dE/d ln V was on average 1.0 eV from the measured one and its dE/dP 7 meV per GPa, though a soft crystal's error per GPa can be many times that, and those tests say nothing of a magnet's slopes."}, "notes": ["The slopes leave out spin–orbit coupling, which can change them.", "The remaining notes are on the crystal's structure and ground state.", "In our tests on oxides, the gap in r²SCAN with a U missed measured ones by 0.5 eV on average, and was about as often too wide as too narrow.", "With spin–orbit coupling a gap in r²SCAN+U is usually too narrow, so it needn't be nearer the real one than the gap without.", "r²SCAN+U can choose the wrong magnetic order, or give one to a crystal that really has none."], "caution": "The crystal's structure or ground state is in some doubt; see the notes after the results.", "structure": {"cell": {"a": 8.435}, "sites": [["Be", "6c", 0.25, 0.5, 0], ["Mn", "8e", 0.188, 0.188, 0.188], ["Si", "6d", 0.25, 0, 0.5], ["O", "24i", 0.0737, 0.356, 0.6443], ["Te", "2a", 0, 0, 0]], "relaxed_in": "r²SCAN+U (U = 1.7 eV on Mn)", "starting_structure": "a calculated one from the Materials Project"}, "values": {"gap_slope_with_pressure_meV_per_GPa": 28.3, "gap_slope_with_log_volume_eV": -3.41, "least_direct_gap_slope_with_log_volume_eV": -3.51, "log_moment_slope_with_log_volume": 0.07, "hydrostatic_bulk_modulus_GPa": 121}, "ground_state": {"method": "r²SCAN+U", "program": "dft", "energy_above_hull_meV_per_atom": 0, "band_gap_eV": 3.73, "band_gap_with_spin_orbit_eV": 3.62, "magnetic_order": "antiferromagnetic"}, "notes_on_the_results": {"notes": ["With 2% less and more volume (steps of 0.02 in ln V), and the shape and atoms relaxed, in the same magnetic order, the pressure changes by +2.51 and −2.31 GPa, which is a bulk modulus of 121 GPa.", "The r²SCAN+U gap changes by +66 meV when squeezed and by −70 meV when stretched, so dE/d ln V is −3.41 eV and dE/dP is 28.3 meV per GPa.", "The least direct gap changes by +68 meV when squeezed and by −73 meV when stretched, so its dE/d ln V is −3.51 eV and its dE/dP is 29.1 meV per GPa.", "The integral of the spin density's size, which is 0.86 μB per atom, changes by −0.14% when squeezed and by +0.13% when stretched, so d ln m/d ln V is 0.07.", "The remaining notes are on the crystal's structure and ground state.", "The ground state's band edges weren't searched for again with spin–orbit coupling, so its gap with that may be too wide."]}, "run_times": {"this_property": ["r²SCAN+U relaxation in a fixed cell, 5 runs (46 atoms, 5×5×5 k-mesh, spin-polarised): from 74 s (2 steps) to 3.8 min (5 steps) on 16 vCPUs, summing to 12 min.", "r²SCAN+U single point with band energies, 3 runs (46 atoms, 5×5×5 k-mesh, bands at 37 k-points, spin-polarised): 66 to 96 s each on 16 vCPUs (AMD EPYC), summing to 4.2 min.", "Together these used 4.4 vCPU-hours."]}}